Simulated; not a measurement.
{"formula": "Nd3SbO7", "space_group": "Cmcm", "property": "orbital make-up of the electronic states", "method": {"name": "r²SCAN, with Löwdin's projections of the states", "program": "our DFT code", "known_error": "In our tests on 61 crystals, our DFT code and VASP agreed within 0.05 eV on a centre and 1 point on a share nine times in ten, but another choice of orbitals often changes a share by 10 to 60% of itself, and typically moves a centre by 0.1 eV, or by 0.3 for an early metal's d and 0.7 for a metal's p."}, "notes": ["Our DFT code projects the states on free atoms' orbitals, made orthogonal by Löwdin's method, and our own script averages over energy, so counts and shares are approximate.", "A shell's centre is the mean energy of the middle 80% of its filled states, over all its element's atoms, and its marks are the means around their 10% and 90% points. Its count includes its share of the bonds, so a formally empty shell has one too.", "What a shell has below the lowest energy that is counted, as in the 2s bands of N, O and F, is left out, so its count can be short.", "Energies are from the valence-band top, and states are counted down to −12 eV, or −17 for Sb 5s. A shell may have gaps between its marks, so its centre is a mean and needn't be a level. Weight in a distant band can pull a mark far out, and the centre too.", "The shares of the highest filled and the lowest empty state are means over any states that are degenerate with them. Those within 0.3 eV can differ, since a flatter band nearby can outweigh that state.", "The rest of the states lies in shells that aren't named, such as most elements' outer s, or in no orbital, as between the atoms. Most metals' empty p shells aren't projected on, so their neighbours' counts and shares take in part of that weight.", "The d shell of Nd is wide enough to take in part of the neighbours' states, so its weight in the filled states can be too high.", "These states are calculated without spin–orbit coupling, which would split Sb 5p.", "The remaining notes are on the crystal's structure and ground state.", "Nd is calculated as trivalent, with its 4f electrons held in the core, so their moment and levels are left out. Its PAW file is pslibrary's, regenerated with an added f projector that was set by agreement with VASP.", "The gap in r²SCAN is usually too narrow, but the 4f levels that are left out, above all Pr's and Tb's, can really lie inside a wide gap, and make the real one narrower still.", "The ground state's values with spin–orbit coupling are our DFT code's without it, plus the changes that VASP finds in r²SCAN, since our DFT code can't add it with our PAW files that hold 4f electrons in the core."], "structure": {"cell": {"a": 7.664, "b": 10.884, "c": 7.712}, "sites": [["Nd", "4a", 0, 0, 0], ["Nd", "8g", 0.2338, 0.2669, 0.25], ["Sb", "4b", 0, 0.5, 0], ["O", "4c", 0, 0.1344, 0.25], ["O", "4c", 0, 0.4391, 0.25], ["O", "4c", 0, 0.8703, 0.25], ["O", "16h", 0.19, 0.3782, 0.5282]], "relaxed_in": "r²SCAN", "starting_structure": "a calculated one from the Materials Project"}, "values": {"filled_shells": {"Nd 5d": {"electrons_per_atom": 1.2, "centre_eV": -2.28, "lower_mark_eV": -3.9, "upper_mark_eV": -1.1}, "Sb 5s": {"electrons_per_atom": 0.7, "centre_eV": -7.83, "lower_mark_eV": -11.7, "upper_mark_eV": -5.7}, "Sb 5p": {"electrons_per_atom": 1.1, "centre_eV": -4.43, "lower_mark_eV": -6.0, "upper_mark_eV": -3.1}, "O 2p": {"electrons_per_atom": 4.9, "centre_eV": -1.93, "lower_mark_eV": -4.2, "upper_mark_eV": -0.6}}, "shares_within_0.3_eV_of_the_valence_band_top_percent": {"O 2p": 94, "Nd 5d": 2, "the rest": 4}, "shares_within_0.3_eV_of_the_conduction_band_bottom_percent": {"Sb 5s": 28, "O 2p": 26, "Nd 5d": 17, "the rest": 29}, "shares_of_the_highest_filled_state_percent": {"O 2p": 96, "Nd 5d": 1, "the rest": 3}, "shares_of_the_lowest_empty_state_percent": {"Sb 5s": 27, "O 2p": 24, "Nd 5d": 15, "the rest": 35}}, "ground_state": {"method": "r²SCAN", "program": "our DFT code", "energy_above_hull_meV_per_atom": 0, "magnetic_order_without_4f_moments": "none"}, "run_times": {"this_property": ["Our DFT code, r²SCAN single point with density of states (22 atoms, 4×4×4 k-mesh, 648-point k-mesh for the density of states): 38 s on 16 vCPUs (AMD EPYC)."]}}